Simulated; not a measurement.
{"formula": "Sc3MoO7", "space_group": "C222_1", "property": "dielectric response", "method": {"name": "r²SCAN+U (U = 2.7 eV on Mo) finite displacements for the vibrations and the Born charges, by forces and Berry phases, and HSE06 perturbation theory for the electronic permittivity, at 0 K, in its magnetic order", "program": "dft", "known_error": "In our tests of this method on magnetic insulators in which HSE06 gave a value, most of them with a U, the electronic permittivity was typically 5% from the measured one (12 crystals, whose mean errors reached 10%), and the static one typically 7% (15, many measured at room temperature, whose mean errors reached 21%), but no tested crystal had a moment on a 4d or 5d metal."}, "notes": ["Perturbation theory here doesn't take r²SCAN with spin, so the electronic permittivity is HSE06's, on the same structure.", "The indices and the reflectance, at normal incidence, hold well below the gap and above the vibrations, and the polarisability is by Clausius and Mossotti's relation. A single permittivity is a mean over directions, and the single index and the reflectance follow from the mean electronic permittivity. The principal indices are listed lowest first, and the birefringence is their spread.", "Tensors have x along a and y in the plane of a and b, and a Born tensor is that of the atom at its site's listed position, with a row for each direction of the field. An element's sites are numbered in the structure's order.", "The listed frequencies are harmonic, at Γ and transverse, with each degenerate set given once, and a negative one is imaginary. Stability away from Γ wasn't calculated.", "The remaining notes are on the crystal's structure and ground state.", "The gap in r²SCAN+U may be too narrow, but a U on Mo or W can also open a gap in a crystal that is really a metal.", "r²SCAN+U can choose the wrong magnetic order, or give one to a crystal that really has none.", "A U can give moments to a compound with one d electron that really has none, as it does the metal SrVO₃, and VO₂, whose ions really pair."], "caution": "Some of these results are doubtful; see the notes after them.", "structure": {"cell": {"a": 7.177, "b": 9.969, "c": 7.013}, "sites": [["Sc", "4a", 0.0437, 0, 0], ["Sc", "8c", 0.2298, 0.2653, 0.7571], ["Mo", "4a", 0.5055, 0, 0], ["O", "4b", 0, 0.1299, 0.25], ["O", "4b", 0, 0.5872, 0.25], ["O", "4b", 0, 0.8596, 0.25], ["O", "8c", 0.188, 0.3685, 0.0436], ["O", "8c", 0.2114, 0.3763, 0.4702]], "relaxed_in": "r²SCAN+U (U = 2.7 eV on Mo)", "starting_structure": "a calculated one from the Alexandria database"}, "values": {"static_permittivity": null, "electronic_permittivity": 4.86, "ionic_permittivity": null, "refractive_index": 2.2, "principal_refractive_indices": [2.15, 2.222, 2.241], "birefringence": 0.091, "reflectance_below_the_gap": 0.141, "electronic_polarisability_Å3_per_formula_unit": 16.9, "static_permittivity_tensor": null, "electronic_permittivity_tensor": [[4.94, 0, 0], [0, 5.02, 0], [0, 0, 4.62]], "born_charges_e": [{"site": "Sc1", "mean": 3.79, "tensor": [[3.82, 0, 0], [0, 3.49, 0.04], [0, 0.06, 4.06]]}, {"site": "Sc2", "mean": 4.17, "tensor": [[4.05, -0.27, -0.33], [0.07, 4.71, 0.3], [-0.09, -0.05, 3.76]]}, {"site": "Mo", "mean": 6.89, "tensor": [[7.3, 0, 0], [0, 7.29, 0.59], [0, 1.34, 6.07]]}, {"site": "O1", "mean": -2.66, "tensor": [[-2.92, 0, 0.22], [0, -2.54, 0], [0.28, 0, -2.51]]}, {"site": "O2", "mean": -2.73, "tensor": [[-1.8, 0, 0.03], [0, -2.12, 0], [0.1, 0, -4.28]]}, {"site": "O3", "mean": -2.73, "tensor": [[-3.14, 0, 0.23], [0, -2.81, 0], [0.19, 0, -2.25]]}, {"site": "O4", "mean": -2.76, "tensor": [[-2.59, 1.54, -0.36], [1.66, -3.52, 0.27], [-0.52, 0.56, -2.17]]}, {"site": "O5", "mean": -2.69, "tensor": [[-3.09, 0.92, 0.16], [0.67, -2.85, -0.17], [0.4, -0.47, -2.13]]}], "infrared_active_frequencies_cm-1": [-104, -51, 63, 110, 142, 152, 160, 169, 170, 178, 197, 213, 222, 237, 243, 243, 253, 266, 273, 281, 285, 294, 296, 308, 322, 335, 338, 343, 362, 368, 390, 396, 416, 445, 448, 474, 479, 487, 494, 531, 535, 546, 550, 647, 665, 698, 712, 727, 884], "permittivity_that_each_adds": null, "other_optical_frequencies_cm-1": [132, 171, 220, 233, 292, 315, 324, 356, 375, 443, 489, 566, 596, 813], "highest_polar_longitudinal_frequency_cm-1": 886}, "ground_state": {"method": "r²SCAN+U", "program": "dft", "energy_above_hull_meV_per_atom": 78, "magnetic_order": "ferromagnetic", "kind_of_order_is_decided_in_this_method": false}, "notes_on_the_results": {"notes": ["The static permittivity is too unsure to count as a result. A vibration at Γ is imaginary, at 104i cm⁻¹, so in r²SCAN+U the crystal would distort, unless zero-point motion or heat holds it. The ions' response holds only at a minimum. Moving the atoms along the vibration at 104i cm⁻¹ would lower the space group to C2. From the electrons and the real vibrations alone, the static permittivity would be 25.9 along a, 49.3 along b and 37.6 along c, with a mean of 37.6. That leaves out a polar vibration that came out imaginary or at zero, so a real crystal's value may be far higher for a field along that vibration's dipole.", "The lowest optical vibration's kinetic energy is 50% Sc and 49% O, and the highest one's 99% O.", "By site, the lowest vibration's kinetic energy is 49% Sc2, 36% O4 and 12% O5.", "Where the gap without exact exchange is narrow or closed, as it is here, HSE06's electronic permittivity can be far off.", "For comparison, the crystal was relaxed again and calculated wholly in PBEsol, with a U of 4.38 eV on Mo. Its volume there is 1.3% smaller. Its gap on the k-mesh is then 1.06 eV. That gives a mean electronic permittivity of 5.81 and no firm static one, with the lowest vibration at 114i cm⁻¹. That relaxation, and any run in PBEsol with phonons or Berry phases, count in this record's times, but not in its values.", "The remaining notes are on the crystal's structure and ground state.", "The magnetic order is undecided, since the lowest states are too close to rank with confidence.", "The gap depends on the order: in r²SCAN+U and on the same k-points, another state, with opposed spins and no net moment, has a gap that is 0.27 eV wider."]}, "run_times": {"this_property": ["r²SCAN+U finite-difference Γ-point phonons with their ground state (22 atoms, 108 k-points, spin-polarised): 14 min on 16 vCPUs (AMD EPYC).", "r²SCAN+U single point with Berry-phase polarisation, 37 runs (22 atoms, 6×6×6 k-mesh, spin-polarised): 32 to 96 s each on 16 vCPUs (AMD EPYC), summing to 41 min.", "HSE06 single point (22 atoms, 36 k-points, spin-polarised): 4.4 min on 16 vCPUs (AMD EPYC).", "HSE06 DFPT permittivity and Born charges with their ground state (22 atoms, 36 k-points, further k-points of its own for the field's response, spin-polarised): 5.3 min on 32 vCPUs (AMD EPYC).", "PBEsol+U single point, 4 runs (22 atoms, spin-polarised): from 13 s (3×3×3 k-mesh, light settings) to 23 s (48 k-points) on 4 vCPUs (AMD EPYC), summing to 72 s.", "PBEsol+U single point (22 atoms, 180 k-points, spin-polarised): 21 s on 16 vCPUs (AMD EPYC).", "PBEsol+U search for the lowest filling of the orbitals, 2 runs (22 atoms, spin-polarised, light settings): 14 s (3×3×3 k-mesh) and 81 s (8 k-points) on 4 vCPUs (AMD EPYC).", "PBEsol+U relaxation (22 atoms, 48 k-points, spin-polarised, 6 steps): 14 s on 16 vCPUs (AMD EPYC).", "PBEsol+U single point with band energies, 2 runs (22 atoms, 180 k-points, spin-polarised): 17 s (bands at 8 k-points) and 25 s (bands at 70 k-points) on 16 vCPUs (AMD EPYC).", "PBEsol+U DFPT Γ-point phonons, permittivity and Born charges with their ground state (22 atoms, 5×5×5 k-mesh, further k-points of its own for the field's response, spin-polarised): 5.2 min on 16 vCPUs (AMD EPYC).", "Together these used 21 vCPU-hours."]}}